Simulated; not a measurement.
{"material": "Hf₃Si₂ on InP(001)", "family": "semiconductors under one contact", "design": {"semiconductor": "InP", "face": "(001)", "contact": "Hf3Si2"}, "name": "Hf₃Si₂ on InP(001)", "semiconductor": "InP", "semiconductor_face": "(001)", "contact": "Hf3Si2", "contact_structure": "U₃Si₂ type", "contact_space_group": "P4/mbm", "spin": "none, so any magnetic order is left out", "terminating_element": null, "segregated_element": null, "method": "Periodic cells of alternating semiconductor and contact, each with two interfaces and its own orientation of the contact, which takes the strain. The learned potential PET-MAD chose each cell's endings and arrangement. Our DFT code then relaxed all but the semiconductor's middle in r²SCAN (PAW, 480 eV). A barrier joins r²SCAN's Fermi level to the bulk's HSE06 band edges through the electrostatic potential in that middle, with spin–orbit coupling in the valence edge. It and the interface energy are means of the cell's two interfaces. The interface energy is against the bulk semiconductor and the strained contact, whose strain energy is the learned potential's, at the chemical potentials given, which are in the middle of any range that is left free, and against the pure element for any added atoms. That with no reservoir has each cell at the potentials that favour it least, of those that the two crystals allow. A relaxation has settled once its forces are under 0.12 eV/Å and the next step promises under 0.03 eV, or once they are under 0.35 eV/Å and two steps have gained under 0.03 eV.", "check_against_measurements": {"summary": "The calculated electron barriers were compared with 84 published values, for cleanly laid metals and a few silicides on 16 semiconductors, and their difference between two semiconductors under one contact was 0.42 eV off (root mean square), or 0.38 eV without two partly finished cases. Diamond, SiC, GaN and ZnO were then set aside, as their barriers had been 0.6 to 1.2 eV off in separate checks of changing the contact, and on the other eleven it was 0.30 eV off, against 0.58 eV for predicting none, with barriers that were 0.16 eV too low on average, and nearly 0.4 eV on ZnS, ZnTe and CdTe. The difference between two contacts on one III–V crystal was worse than predicting none, and so was that between two nitrides or other such compounds on Si or Ge. On Ge, counting a later comparison, six of the seven contacts that were calculated under 0.35 eV measure 0.49 to 0.60. The ordered alloys, InAs, GaSb, AlSb, AlP, BP, BAs, BeTe, CdSe, the polar faces of CdS, compound contacts on any of these but Si and Ge, hole barriers, interface energies and the effect of changing the face are unchecked.", "properties": {"electron barrier": {"bar": "missed, with an error in a change of 0.42 eV, against a bar of 0.40 and 1.50 for predicting no change, once two partly finished cases are counted", "least_change_taken_as_resolved": "0.45 eV"}}, "failed": {"a barrier's change between two contacts on one III–V crystal": "an error in a change of 0.22 eV, against a bar of 0.40 and 0.17 for predicting no change", "a barrier's change between two nitrides or other such compounds on Si or Ge": "an error in a change of 0.36 eV, against a bar of 0.40 and 0.26 for predicting no change"}}, "notes": ["with one cell, the barrier is that of the arrangement found, and another search could give a different one", "every interface is clean and at 0 K; the search lets the outer 3 to 4 Å of each crystal mix, which for a reactive metal can take up most or all of the contact, as that may be only 11 Å thick", "the search is short and can miss the lowest arrangement, and the barriers have no image lowering or band bending", "the k-mesh is shifted to leave out the zone's centre, so states at a band's very edge aren't sampled; a negative barrier means that the Fermi level lies in the band, and its size is rough", "VASP supplied the band edges' small steps from the k-mesh to the true extrema, and the spin–orbit shift"], "caution": "Some of these results are doubtful; see the notes after them.", "electron_barrier_eV": 0.26, "hole_barrier_eV": 1.08, "hse06_band_gap_eV": 1.34, "interface_energy_J_per_m2": 0.1, "interface_energy_with_no_reservoir_J_per_m2": 0.83, "values_are": "means over the cells", "cells_without_a_result": 0, "barrier_standard_error_eV": 0.17, "barrier_standard_error_is": "from the difference between a cell's two interfaces", "chemical_potentials_against_the_elements_eV": {"In": -0.38, "P": -0.38, "Hf": -0.7, "Si": -1.05}, "cells": [{"contact_face": "(001)", "contact_strains_percent": [-5.7, -5.7], "area_angstrom2": 87.1, "formula": "Hf44In40P46Si24", "electron_barrier_eV": 0.26, "hole_barrier_eV": 1.08, "interface_energy_J_per_m2": 0.1, "rough_electron_barriers_at_the_semiconductors_upper_and_lower_faces_from_the_field_in_its_middle_eV": [0.43, 0.09], "k_mesh": [4, 4, 1], "largest_force_eV_per_angstrom": 0.065, "relaxation_settled": true, "thickest_mixed_layer_angstrom": 0.0, "contact_atoms": 68, "contact_atoms_over_3.6_angstrom_from_the_semiconductors": 47, "structure_from_the_learned_potential": {"lattice_angstrom": [[4.174, 8.349, 0.0], [-8.349, 4.174, 0.0], [-2.314, 2.599, 38.281]], "species": ["Hf", "Hf", "Hf", "Si", "Si", "Si", "Si", "Si", "Si", "Hf", "Si", "Si", "Hf", "Hf", "Hf", "Hf", "Hf", "Hf", "Hf", "Hf", "P", "P", "P", "P", "P", "P", "In", "In", "In", "In", "In", "P", "P", "P", "P", "P", "In", "In", "In", "In", "In", "P", "P", "P", "P", "P", "In", "In", "In", "In", "In", "P", "P", "P", "P", "P", "In", "In", "In", "In", "In", "P", "P", "P", "P", "P", "In", "In", "In", "In", "In", "P", "P", "P", "P", "P", "In", "In", "In", "In", "In", "P", "P", "P", "P", "P", "In", "In", "In", "In", "In", "P", "P", "P", "P", "P", "In", "In", "In", "In", "In", "P", "P", "P", "P", "P", "Hf", "Hf", "Hf", "Hf", "Hf", "Hf", "Hf", "Hf", "Si", "Si", "Si", "Si", "Si", "Si", "Si", "Si", "Hf", "Hf", "Hf", "Hf", "Hf", "Hf", "Hf", "Hf", "Hf", "Hf", "Hf", "Hf", "Si", "Si", "Si", "Si", "Si", "Si", "Si", "Si", "Hf", "Hf", "Hf", "Hf", "Hf", "Hf", "Hf", "Hf", "Hf", "Hf", "Hf", "Hf"], "cartesian_positions_angstrom": [[-4.167, 12.508, -15.517], [0.007, 10.42, -15.493], [-2.08, 6.244, -15.512], [0.531, 6.245, -15.459], [-4.69, 6.247, -15.455], [-4.18, 9.891, -15.438], [-2.052, 3.626, -15.439], [0.024, 2.6, -15.44], [-2.105, 8.862, -15.437], [-6.253, 8.332, -15.444], [-5.728, 4.169, -15.405], [1.569, 8.323, -15.404], [-3.722, 4.456, -13.575], [-0.438, 8.038, -13.575], [-0.317, 4.601, -13.536], [-3.833, 7.888, -13.528], [-2.418, 10.833, -13.504], [-1.738, 1.662, -13.506], [2.492, 6.534, -13.477], [-6.652, 5.962, -13.476], [-4.165, 12.508, -12.835], [0.009, 10.421, -12.619], [0.331, 6.428, -11.788], [-4.493, 6.06, -11.786], [-4.136, 9.637, -11.758], [-0.03, 2.855, -11.756], [-2.081, 6.269, -10.589], [-2.127, 2.089, -10.398], [-2.049, 10.431, -10.394], [2.268, 6.228, -10.164], [-6.432, 6.28, -10.161], [-2.149, 4.23, -8.972], [-2.025, 8.295, -8.963], [2.143, 8.395, -8.844], [-6.317, 4.12, -8.836], [-6.261, 8.343, -8.725], [0.012, 8.334, -7.41], [-4.184, 4.188, -7.411], [-4.085, 8.321, -7.391], [-0.003, 0.001, -7.298], [-0.092, 4.201, -7.395], [-4.172, 2.086, -5.946], [-4.164, 6.248, -5.915], [-4.168, 10.405, -5.908], [-0.006, 2.118, -5.908], [-0.008, 6.271, -5.916], [2.087, 6.262, -4.428], [-2.087, 2.087, -4.428], [-2.087, 6.262, -4.428], [-2.087, 10.436, -4.428], [-6.262, 6.262, -4.428], [2.087, 8.349, -2.952], [-2.087, 4.174, -2.952], [-2.087, 8.349, -2.952], [-6.262, 4.174, -2.952], [2.087, 4.174, -2.952], [-4.174, 8.349, -1.476], [0.0, 0.0, -1.476], [0.0, 4.174, -1.476], [0.0, 8.349, -1.476], [-4.174, 4.174, -1.476], [-4.174, 10.436, 0.0], [0.0, 2.087, 0.0], [0.0, 6.262, 0.0], [-4.174, 2.087, 0.0], [-4.174, 6.262, 0.0], [-2.087, 6.262, 1.476], [-2.087, 10.436, 1.476], [-6.262, 6.262, 1.476], [2.087, 6.262, 1.476], [-2.087, 2.087, 1.476], [-2.087, 8.349, 2.952], [-6.262, 4.174, 2.952], [2.087, 4.174, 2.952], [2.087, 8.349, 2.952], [-2.087, 4.174, 2.952], [0.0, 4.174, 4.428], [0.0, 8.349, 4.428], [-4.174, 4.174, 4.428], [-4.174, 8.349, 4.428], [0.0, 0.0, 4.428], [-0.012, 6.264, 5.905], [-4.139, 2.088, 5.932], [-4.182, 6.244, 5.928], [-4.194, 10.435, 5.892], [0.01, 2.097, 5.893], [-6.282, 6.305, 7.401], [2.066, 6.276, 7.372], [-2.03, 2.088, 7.41], [-2.086, 6.214, 7.397], [-2.095, 10.445, 7.343], [-6.477, 4.182, 8.817], [-2.169, 8.343, 8.813], [-1.881, 4.146, 8.926], [-6.12, 8.407, 8.895], [2.138, 8.328, 8.922], [-4.214, 4.239, 9.939], [-0.055, 8.46, 10.162], [0.323, 4.024, 10.553], [-4.066, 8.8, 10.557], [-4.242, 11.923, 10.571], [-0.884, 10.589, 11.439], [-4.189, 6.326, 11.49], [-0.194, 6.753, 12.362], [-2.222, 2.586, 12.521], [-6.578, 4.694, 12.561], [-2.799, 10.561, 13.131], [-4.117, 4.209, 13.178], [-6.067, 7.092, 13.203], [2.246, 6.336, 13.231], [-2.616, 7.158, 13.256], [0.232, 9.171, 13.29], [-0.625, 4.353, 13.309], [-0.564, 0.912, 13.341], [-1.796, 8.858, 15.125], [1.362, 4.681, 15.132], [-2.328, 5.198, 15.135], [-4.407, 6.237, 15.147], [-4.385, 11.428, 15.156], [-4.936, 2.578, 15.157], [1.885, 8.294, 15.172], [0.318, 2.595, 15.177], [-4.395, 8.831, 15.204], [-0.216, 6.759, 15.2], [-6.484, 4.661, 15.222], [-2.319, 2.581, 15.27], [0.192, 9.146, 17.068], [-6.059, 7.078, 17.082], [-0.634, 4.372, 17.062], [-2.725, 10.609, 17.084], [2.184, 6.33, 17.077], [-4.086, 4.252, 17.078], [-2.616, 7.174, 17.066], [-0.527, 0.902, 17.072], [1.877, 8.318, 18.996], [-4.383, 6.229, 18.997], [-2.314, 5.192, 18.994], [-4.401, 11.456, 19.002], [-1.783, 8.847, 19.0], [0.306, 2.591, 18.993], [1.342, 4.662, 19.001], [-4.92, 2.571, 18.997], [-2.306, 2.581, 18.992], [-4.393, 8.843, 19.006], [-0.219, 6.755, 18.991], [-6.481, 4.668, 18.994], [0.196, 9.156, 20.913], [-6.065, 7.056, 20.924], [-0.632, 4.359, 20.913], [-2.72, 10.631, 20.926], [2.178, 6.349, 20.915], [-4.082, 4.242, 20.923], [-2.614, 7.162, 20.915], [-0.528, 0.921, 20.926]]}, "structure_relaxed_in_r2scan": {"lattice_angstrom": [[4.174, 8.349, 0.0], [-8.349, 4.174, 0.0], [-2.347, 2.608, 38.252]], "species": ["Hf", "Hf", "Hf", "Si", "Si", "Si", "Si", "Si", "Si", "Hf", "Si", "Si", "Hf", "Hf", "Hf", "Hf", "Hf", "Hf", "Hf", "Hf", "P", "P", "P", "P", "P", "P", "In", "In", "In", "In", "In", "P", "P", "P", "P", "P", "In", "In", "In", "In", "In", "P", "P", "P", "P", "P", "In", "In", "In", "In", "In", "P", "P", "P", "P", "P", "In", "In", "In", "In", "In", "P", "P", "P", "P", "P", "In", "In", "In", "In", "In", "P", "P", "P", "P", "P", "In", "In", "In", "In", "In", "P", "P", "P", "P", "P", "In", "In", "In", "In", "In", "P", "P", "P", "P", "P", "In", "In", "In", "In", "In", "P", "P", "P", "P", "P", "Hf", "Hf", "Hf", "Hf", "Hf", "Hf", "Hf", "Hf", "Si", "Si", "Si", "Si", "Si", "Si", "Si", "Si", "Hf", "Hf", "Hf", "Hf", "Hf", "Hf", "Hf", "Hf", "Hf", "Hf", "Hf", "Hf", "Si", "Si", "Si", "Si", "Si", "Si", "Si", "Si", "Hf", "Hf", "Hf", "Hf", "Hf", "Hf", "Hf", "Hf", "Hf", "Hf", "Hf", "Hf"], "cartesian_positions_angstrom": [[-4.168, 12.503, -15.456], [0.006, 10.416, -15.403], [-2.084, 6.24, -15.564], [0.527, 6.239, -15.435], [-4.693, 6.246, -15.434], [-4.182, 9.875, -15.424], [-2.061, 3.637, -15.432], [0.023, 2.608, -15.431], [-2.1, 8.846, -15.425], [-6.254, 8.331, -15.459], [-5.723, 4.169, -15.364], [1.559, 8.313, -15.364], [-3.667, 4.474, -13.518], [-0.504, 8.002, -13.509], [-0.351, 4.612, -13.498], [-3.803, 7.866, -13.48], [-2.409, 10.804, -13.486], [-1.752, 1.678, -13.495], [2.514, 6.521, -13.46], [-6.677, 5.965, -13.463], [-4.169, 12.504, -12.768], [0.007, 10.412, -12.529], [0.455, 6.419, -11.784], [-4.617, 6.043, -11.782], [-4.053, 9.624, -11.713], [-0.114, 2.864, -11.722], [-2.085, 6.316, -10.826], [-2.164, 2.094, -10.351], [-2.018, 10.447, -10.345], [2.348, 6.242, -10.155], [-6.51, 6.282, -10.157], [-2.16, 4.295, -9.025], [-2.01, 8.265, -8.993], [2.142, 8.39, -8.821], [-6.315, 4.142, -8.812], [-6.259, 8.348, -8.729], [-0.005, 8.326, -7.408], [-4.154, 4.206, -7.419], [-4.068, 8.318, -7.415], [-0.002, 0.004, -7.279], [-0.111, 4.212, -7.428], [-4.172, 2.093, -5.943], [-4.163, 6.26, -5.905], [-4.169, 10.397, -5.902], [-0.007, 2.136, -5.905], [-0.011, 6.264, -5.907], [2.087, 6.262, -4.428], [-2.087, 2.087, -4.428], [-2.087, 6.262, -4.428], [-2.087, 10.436, -4.428], [-6.262, 6.262, -4.428], [2.087, 8.349, -2.952], [-2.087, 4.174, -2.952], [-2.087, 8.349, -2.952], [-6.262, 4.174, -2.952], [2.087, 4.174, -2.952], [-4.174, 8.349, -1.476], [0.0, 0.0, -1.476], [0.0, 4.174, -1.476], [0.0, 8.349, -1.476], [-4.174, 4.174, -1.476], [-4.174, 10.436, 0.0], [0.0, 2.087, 0.0], [0.0, 6.262, 0.0], [-4.174, 2.087, 0.0], [-4.174, 6.262, 0.0], [-2.087, 6.262, 1.476], [-2.087, 10.436, 1.476], [-6.262, 6.262, 1.476], [2.087, 6.262, 1.476], [-2.087, 2.087, 1.476], [-2.087, 8.349, 2.952], [-6.262, 4.174, 2.952], [2.087, 4.174, 2.952], [2.087, 8.349, 2.952], [-2.087, 4.174, 2.952], [0.0, 4.174, 4.428], [0.0, 8.349, 4.428], [-4.174, 4.174, 4.428], [-4.174, 8.349, 4.428], [0.0, 0.0, 4.428], [0.021, 6.261, 5.898], [-4.102, 2.089, 5.919], [-4.158, 6.246, 5.92], [-4.173, 10.434, 5.884], [0.036, 2.101, 5.888], [-6.25, 6.316, 7.408], [2.097, 6.263, 7.388], [-1.994, 2.085, 7.422], [-2.054, 6.198, 7.391], [-2.058, 10.446, 7.327], [-6.45, 4.181, 8.792], [-2.081, 8.335, 8.776], [-1.864, 4.146, 8.946], [-6.056, 8.404, 8.92], [2.215, 8.321, 8.936], [-4.2, 4.214, 9.951], [0.014, 8.431, 10.184], [0.366, 4.0, 10.568], [-3.933, 8.764, 10.566], [-4.184, 11.813, 10.572], [-0.912, 10.57, 11.411], [-4.237, 6.305, 11.473], [-0.262, 6.759, 12.375], [-2.264, 2.601, 12.502], [-6.614, 4.685, 12.523], [-2.83, 10.516, 13.104], [-4.155, 4.191, 13.189], [-6.092, 7.08, 13.222], [2.168, 6.357, 13.262], [-2.683, 7.212, 13.232], [0.181, 9.163, 13.271], [-0.656, 4.372, 13.304], [-0.609, 0.926, 13.31], [-1.837, 8.862, 15.135], [1.33, 4.679, 15.136], [-2.369, 5.209, 15.123], [-4.444, 6.249, 15.16], [-4.434, 11.437, 15.142], [-4.969, 2.579, 15.175], [1.839, 8.316, 15.175], [0.282, 2.602, 15.174], [-4.434, 8.844, 15.215], [-0.252, 6.765, 15.185], [-6.514, 4.659, 15.182], [-2.358, 2.586, 15.24], [0.146, 9.159, 17.061], [-6.107, 7.076, 17.08], [-0.67, 4.38, 17.048], [-2.766, 10.621, 17.072], [2.147, 6.351, 17.061], [-4.116, 4.27, 17.07], [-2.65, 7.17, 17.054], [-0.564, 0.902, 17.055], [1.844, 8.332, 18.99], [-4.414, 6.233, 18.994], [-2.347, 5.195, 18.994], [-4.437, 11.467, 18.996], [-1.817, 8.864, 18.994], [0.265, 2.591, 18.98], [1.304, 4.66, 18.992], [-4.948, 2.582, 18.991], [-2.34, 2.588, 18.972], [-4.429, 8.85, 19.003], [-0.253, 6.764, 18.989], [-6.512, 4.672, 19.002], [0.159, 9.18, 20.916], [-6.123, 7.053, 20.907], [-0.668, 4.341, 20.918], [-2.739, 10.647, 20.911], [2.141, 6.366, 20.901], [-4.12, 4.25, 20.941], [-2.644, 7.163, 20.902], [-0.555, 0.926, 20.941]]}}], "notes_on_the_results": {"notes": ["in cell 1 the two interfaces together are rich in the semiconductor's anions, as the search could choose among a face's endings and add atoms; a real contact with fewer to draw on could have another barrier", "the search could add or remove atoms at the chemical potentials given, as if from a reservoir, and the interface energy includes what that gained; had the two crystals been their only source, with pure elements left over, the same cells would give 0.83 J/m², or less if those elements reacted in turn"]}, "run_times": ["structure search with the learned potential PET-MAD (154 atoms): 653 s on 16 vCPUs (AMD EPYC).", "r²SCAN relaxation in our DFT code (154 atoms): 656 s on 16 vCPUs (AMD EPYC).", "r²SCAN single point in our DFT code (154 atoms): 2,144 s on 16 vCPUs (AMD EPYC)."]}